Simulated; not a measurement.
{"formula": "RbCuZrS3", "space_group": "Cmcm", "property": "an insulator's quasiparticle gap, as photoemission measures it", "method": {"name": "G₀W₀, starting from the crystal as relaxed in r²SCAN", "program": "dft", "settings": {"start": "r²SCAN"}, "as_run": ["G₀W₀ from r²SCAN, by the DFT code, on the structure that r²SCAN relaxed in the DFT code, with the screening's full dependence on frequency and without spin–orbit coupling or phonons."], "by_quantity": ["band gap, least direct gap: G₀W₀ from r²SCAN"], "in_general": "One step of many-body perturbation theory corrects a starting functional's band edges for screened exchange and correlation. Excitons, phonons and spin–orbit coupling, which usually lower absorption edges, are left out. Started from r²SCAN it averaged 0.1 eV above 24 simple solids' measured gaps, and started from HSE06 0.3, scattering by 0.2. Those tests extrapolated the basis, where this calculation takes the DFT code's correction for it, and their errors needn't hold where compact d or f levels form a band edge. The DFT code calculates the quasiparticle levels. Our own scripts extrapolate them in k-points, apply the DFT code's correction for the incomplete basis, interpolate the corrections onto the crystal's denser bands, and for heavy atoms may estimate spin–orbit coupling from its effect in r²SCAN."}, "notes": ["G₀W₀ from r²SCAN, by the DFT code, on the structure that r²SCAN relaxed in the DFT code, with the screening's full dependence on frequency and without spin–orbit coupling or phonons."], "caution": "Some of these results are doubtful; see the notes after them.", "values": {"band_gap_by_G₀W₀_from_r²SCAN_in_eV": 1.72, "least_direct_gap_by_G₀W₀_from_r²SCAN_in_eV": 1.72, "excess_of_the_least_direct_gap_over_the_band_gap_by_G₀W₀_from_r²SCAN_in_eV": 0}, "structure": {"cell": {"a": 3.767, "b": 14.742, "c": 9.83}, "sites": [["Rb", "4c", 0, 0.2571, 0.25], ["Cu", "4c", 0, 0.5345, 0.25], ["Zr", "4a", 0, 0, 0], ["S", "4c", 0, 0.9416, 0.25], ["S", "8f", 0, 0.3841, 0.553]], "relaxed_in": "r²SCAN", "starting_structure": "a calculated one from the Alexandria database"}, "notes_on_the_results": {"notes": ["Band gap by G₀W₀: 1.72 eV, direct, at Γ. Other k-points, in another valley or along a flat band, lie so near an edge in energy that whether the gap is direct is too close to tell. Taken at face value, the valence band is 0.04 eV lower at the zone-boundary point k = (0, 1, 0) than at Γ, and the conduction band is about as high at the zone-boundary point k = (0, 1, 0) as at Γ. Here k is in the reciprocal axes of the conventional cell.", "In r²SCAN, G₀W₀'s two edge states lie 0.86 eV apart. With bare exact exchange in place of r²SCAN's exchange and correlation they would lie 9.5 eV apart, so screening takes back 7.8 eV. The quasiparticles' weights Z are 0.71 at the top and 0.75 at the bottom.", "Convergence: 60 k-points, with the screening and the empty bands cut off at 100 eV, give an unconverged 1.39 eV between the final edge states. Extrapolating the mesh, from 24 and 60 points, changes that by 0.00 eV. The DFT code's own correction for the incomplete basis, taken from two further runs on that finer mesh, one without it and one with it and with the program's own choice of bands and screening cutoff, changes those states' separation by +0.33 eV. The numerical error is about ±0.25 eV, mostly from the basis. That error's share from the basis isn't measured for this crystal, but is taken as 40% of the correction, and at least 0.25 eV.", "The compact d levels of Cu converge very slowly with the basis in GW, so where they form a band edge, the gap rests on the DFT code's correction for that basis, and may be off by a few tenths of an eV. Spin–orbit coupling changes r²SCAN's gap by under 0.02 eV."], "on_the_method": {"caveats": ["The compact d levels of Cu converge very slowly with the basis in GW, so where they form a band edge, the gap rests on the DFT code's correction for that basis, and may be off by a few tenths of an eV.", "The numerical error is about ±0.25 eV, mostly from the basis. That error's share from the basis isn't measured for this crystal, but is taken as 40% of the correction, and at least 0.25 eV."], "uncertainty_of_the_calculation": {"band gap": "0.25 eV"}}}, "run_times": {"this_calculation": ["G₀W₀@r²SCAN quasiparticle energies with their ground state, 2 runs (12 atoms, 678 bands, 100 eV screening cutoff): 38 s (24 k-points) and 70 s (60 k-points) on 16 vCPUs (Intel Xeon).", "G₀W₀@r²SCAN quasiparticle energies without the basis correction, with their ground state (12 atoms, 60 k-points, 678 bands, 100 eV screening cutoff): 2.6 min on 16 vCPUs (Intel Xeon).", "G₀W₀@r²SCAN quasiparticle energies with the basis correction, with their ground state (12 atoms, 60 k-points, 403 bands, 100 eV screening cutoff): 1.9 min on 16 vCPUs (Intel Xeon).", "r²SCAN single point with band energies (12 atoms, 120 k-points, bands at 19 k-points): 8 s on 4 vCPUs (AMD EPYC).", "r²SCAN+SOC single point with band energies (12 atoms, 81 k-points, with a search for the band edges over many further k-points): 14 s on 16 vCPUs (Intel Xeon).", "Together these used 1.7 vCPU-hours."]}}